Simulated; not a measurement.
{"formula": "Tl2(SH)Br", "space_group": "P2_1/m", "property": "orbital make-up of the electronic states", "method": {"name": "r²SCAN+rVV10, with Löwdin's projections of the states", "program": "our DFT code", "known_error": "In our tests on 61 crystals, our DFT code and VASP agreed within 0.05 eV on a centre and 1 point on a share nine times in ten, but another choice of orbitals often changes a share by 10 to 60% of itself, and typically moves a centre by 0.1 eV, or by 0.3 for an early metal's d and 0.7 for a metal's p."}, "notes": ["Our DFT code projects the states on free atoms' orbitals, made orthogonal by Löwdin's method, and our own script averages over energy, so counts and shares are approximate.", "A shell's centre is the mean energy of the middle 80% of its filled states, over all its element's atoms, and its marks are the means around their 10% and 90% points. Its count includes its share of the bonds, so a formally empty shell has one too.", "The shares of the highest filled and the lowest empty state are means over any states that are degenerate with them. Those within 0.3 eV can differ, since a flatter band nearby can outweigh that state.", "The rest of the states lies in shells that aren't named, such as most elements' outer s, or in no orbital, as between the atoms.", "These states are calculated without spin–orbit coupling, which would split Br 4p and Tl 6p.", "The remaining notes are on the crystal's structure and ground state.", "Without spin–orbit coupling, the gap in r²SCAN+rVV10 of a halide of Tl or Pb is typically about 10% too narrow.", "With spin–orbit coupling a gap in r²SCAN+rVV10 is usually too narrow, so it needn't be nearer the real one than the gap without."], "caution": "The crystal's structure or ground state is in some doubt; see the notes after the results.", "values": {"filled_shells": {"Tl 6s": {"electrons_per_atom": 1.9, "centre_eV": -4.14, "lower_mark_eV": -5.9, "upper_mark_eV": -0.7}, "Tl 6p": {"electrons_per_atom": 0.9, "centre_eV": null, "lower_mark_eV": null, "upper_mark_eV": -1.0}, "H 1s": {"electrons_per_atom": 0.5, "centre_eV": -5.04, "lower_mark_eV": -6.3, "upper_mark_eV": -3.6}, "S 3p": {"electrons_per_atom": 4.5, "centre_eV": -2.57, "lower_mark_eV": null, "upper_mark_eV": -0.5}, "Br 4p": {"electrons_per_atom": 5.4, "centre_eV": -2.0, "lower_mark_eV": -3.7, "upper_mark_eV": -1.0}}, "shares_within_0.3_eV_of_the_valence_band_top_percent": {"S 3p": 44, "Tl 6s": 27, "Br 4p": 20, "Tl 6p": 8, "the rest": 1}, "shares_within_0.3_eV_of_the_conduction_band_bottom_percent": {"Tl 6p": 76, "S 3p": 3, "Tl 6s": 2, "Br 4p": 2, "H 1s": 1, "the rest": 16}, "shares_of_the_highest_filled_state_percent": {"S 3p": 43, "Tl 6s": 32, "Br 4p": 18, "Tl 6p": 6, "the rest": 1}, "shares_of_the_lowest_empty_state_percent": {"Tl 6p": 78, "S 3p": 2, "Tl 6s": 1, "Br 4p": 1, "H 1s": 1, "the rest": 18}}, "structure": {"cell": {"a": 6.442, "b": 4.6, "c": 9.246, "beta": 109.22}, "sites": [["Tl", "2e", 0.2664, 0.25, 0.4336], ["Tl", "2e", 0.2823, 0.25, 0.9949], ["H", "2e", 0.5671, 0.25, 0.7743], ["S", "2e", 0.7871, 0.25, 0.8055], ["Br", "2e", 0.76, 0.25, 0.3001]], "relaxed_in": "r²SCAN+rVV10", "starting_structure": "a calculated one, made by putting other elements into a structure from the Materials Project or the Crystallography Open Database and relaxing it with the learned potential PET-OMat"}, "ground_state": {"method": "r²SCAN+rVV10", "program": "our DFT code", "energy_above_hull_meV_per_atom": 14, "magnetic_order": "none"}, "notes_on_the_results": {"notes": ["Part of Tl 6p lies far down, among the s bands, which pull its lower mark down to −13.6 eV, and can pull its centre too, which comes out at −4.04 eV, so neither is given as a value.", "Part of S 3p lies far down, among the s bands, which pull its lower mark down to −5.7 eV, so that isn't given as a value.", "Energies are from the valence-band top, and states are counted down to −12 eV, or −17 for Tl 6s, Tl 6p, S 3p and Br 4p. A shell may have gaps between its marks, so its centre is a mean and needn't be a level. Weight in a distant band can pull a mark far out, and the centre too.", "The remaining notes are on the crystal's structure and ground state.", "The crystal's relaxation moved far from the starting structure."]}, "run_times": {"this_property": ["Our DFT code, r²SCAN+rVV10 single point with density of states (10 atoms, 72 k-points, 756-point k-mesh for the density of states): 16 s on 16 vCPUs (AMD EPYC)."]}}